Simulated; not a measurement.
{"material": "amorphous Si₁O₁.₄₅N₀.₃₆ on monolayer WS₂", "family": "amorphous insulators on monolayer channels", "design": {"channel": "WS2", "host": "Si", "guest": null, "share": 0.1, "nitrogen": 0.2}, "what": "one periodic stack of amorphous Si₁O₁.₄₅N₀.₃₆ and monolayer WS₂, with two interfaces", "formula": "W12H8N18O71S24Si47", "method": "A stack is periodic, with one perfect trigonal prismatic sheet of 12 formula units between the two faces of a film of the insulator. The film was melted and quenched alone by the learned potential PET-MAD, with every mass set to 25 u, and four hydrogens on each face, which extra anions balance (two H₂O in an oxide). Restraints kept it within 21 Å, the anions apart, and each hydrogen on an anion near its face. That potential, with D3's dispersion, laid the sheet on the film and set the stack's height. Then r²SCAN+rVV10 relaxed its atoms for up to about eight steps at Γ, and r²SCAN at one other k-point lined up the sheet and the film's middle by the potentials at their atoms. The insulator's edges are medians over 6 cells of the glass alone, which PET-MAD quenched and r²SCAN relaxed. They are from PBE0 with 1/ε∞ of exact exchange, in one snapshot of PET-MAD's zero-point and 300 K vibrations. The sheet is cut from the 2H crystal, as r²SCAN+rVV10 relaxes that. Its edges are the free sheet's in HSE06, each moved as spin–orbit coupling moves r²SCAN's. The code is our DFT code, but for the crystal, the spin–orbit shifts and the glass's ε∞, which are VASP's.", "check_against_measurements": {"summary": "This method failed its check, against 20 barriers for holes by photoemission on MoS₂ and WS₂ of one or more layers. A change of insulator was 1.31 eV off (root mean square), where 0.5 was allowed and predicting no change gives 1.28. The values were 1.0 eV off, and the worst, one each of TiO₂ and ZnO, 2.5 eV. Three changes of channel on silica were 0.95 eV off, against 0.57. Six conduction edges by internal photoemission were from 0.4 eV too low to 1.4 eV too high. These figures are from before hydrogen was tethered to the anions in the melt. The channel's gap, which the barrier for electrons subtracts, is unchecked, as are the density, the permittivity and the bonds.", "properties": {}}, "caveats": ["The barriers rest on the dipoles of the film's faces, which the potential and the assumed amount of hydrogen set, and the standard errors leave that out. The potential feels no long-range field, and nothing keeps a film unpolarised. So a stack's barriers are for the film's middle, between faces whose own can differ by 2 eV. An insulator that is grown on a sheet may meet it quite differently, and its screening of the sheet's gap isn't included.", "A stack has a gap if r²SCAN gives it over 0.3 eV at its one k-point. The others are averaged in, and the mean is unsound if they are the majority.", "By our own rule, a cell is partly crystallised if its cations' strongest Bragg peak is over half a perfect crystal's. Glassy ones have 0.15 to 0.4 of it, and some lie between.", "The hybrid's gaps of these glasses can miss those of real films by about 2 eV either way. Silica's is 9.9 eV against a measured 8.9 (Afanas'ev and Stesmans, 2000).", "The quick quench leaves defects in some films, such as molecules of water, or silicon with under four anions."], "against_photoemission": "This very pair wasn't compared. In the check's SiO₂ on monolayer WS₂, the barrier for holes is 0.97 eV above one group's measured value. In the check's SiO₂ on multilayer WS₂, the insulator's conduction edge over the channel's valence edge is 0.59 eV above one group's measured value, and the barrier for holes is 0.85 eV above one group's measured value. Nitrogen moves the valence edge, and this design may miss by another amount.", "this_stack": {"electron_barrier_ev": 3.014, "hole_barrier_ev": 2.299, "r2scan_gap_at_one_k_point_ev": 0.043}, "mean_of_all_stacks": {"electron_barrier_ev": 2.505, "hole_barrier_ev": 2.801, "percent_with_a_gap": 81.25}, "partly_crystallised": false, "strongest_bragg_peak_of_the_cations": 0.264, "closest_pair_across_without_hydrogen": {"atoms": "S–Si", "angstrom": 2.78}, "hydrogens_on_no_anion": 0, "oxygens_with_two_or_more_hydrogens": 1, "silicons_with_under_four_anions": 5, "quench_ps": 13.8, "structure_from_learned_potential": {"lattice_angstrom": [[10.97, 0.0, 0.0], [-5.485, 9.5, 0.0], [0.0, 0.0, 29.345]], "sites_fractional": [["W", 0.187, 0.6631, 0.057], ["S", 0.8546, 0.3303, 0.0028], ["S", 0.8531, 0.3284, 0.1094], ["W", 0.3539, 0.9964, 0.0562], ["S", 0.0206, 0.6628, 0.0035], ["S", 0.0199, 0.6631, 0.11], ["W", 0.1868, 0.163, 0.0564], ["S", 0.8532, 0.829, 0.0032], ["S", 0.8535, 0.8291, 0.1092], ["W", 0.3539, 0.4969, 0.057], ["S", 0.0195, 0.1623, 0.0034], ["S", 0.0207, 0.1632, 0.109], ["W", 0.5205, 0.8301, 0.057], ["S", 0.1889, 0.4982, 0.0037], ["S", 0.186, 0.4955, 0.1102], ["W", 0.5207, 0.3298, 0.0566], ["S", 0.1865, 0.9962, 0.0032], ["S", 0.1875, 0.9967, 0.1091], ["W", 0.6869, 0.6625, 0.0568], ["S", 0.3537, 0.3301, 0.0036], ["S", 0.3533, 0.329, 0.1098], ["W", 0.853, 0.9954, 0.0564], ["S", 0.5206, 0.6635, 0.0038], ["S", 0.5206, 0.6635, 0.1104], ["W", 0.6872, 0.1628, 0.0558], ["S", 0.3536, 0.8292, 0.0035], ["S", 0.3534, 0.831, 0.11], ["W", 0.8539, 0.4958, 0.0567], ["S", 0.5199, 0.1635, 0.0028], ["S", 0.5209, 0.1626, 0.109], ["W", 0.0198, 0.829, 0.0565], ["S", 0.687, 0.4963, 0.0034], ["S", 0.6869, 0.4956, 0.1101], ["W", 0.0204, 0.3299, 0.0563], ["S", 0.6868, 0.9952, 0.003], ["S", 0.6881, 0.9981, 0.1096], ["O", 0.5415, 0.8133, 0.5392], ["Si", 0.8235, 0.6433, 0.4928], ["O", 0.3156, 0.7329, 0.4904], ["N", 0.0521, 0.9192, 0.7737], ["O", 0.7813, 0.3454, 0.6501], ["O", 0.5243, 0.1312, 0.7767], ["O", 0.2017, 0.9884, 0.3734], ["O", 0.3456, 0.8496, 0.5715], ["Si", 0.2981, 0.7323, 0.7376], ["N", 0.7028, 0.319, 0.4995], ["Si", 0.6204, 0.3041, 0.7766], ["O", 0.9303, 0.1679, 0.2079], ["O", 0.3992, 0.495, 0.805], ["O", 0.0031, 0.1568, 0.7432], ["O", 0.718, 0.1089, 0.5368], ["Si", 0.2681, 0.9423, 0.5772], ["Si", 0.9288, 0.6968, 0.2719], ["Si", 0.2295, 0.4651, 0.697], ["O", 0.2995, 0.0273, 0.7243], ["O", 0.0532, 0.0094, 0.4728], ["O", 0.32, 0.0921, 0.4475], ["O", 0.747, 0.1613, 0.8682], ["O", 0.3905, 0.2226, 0.2881], ["O", 0.6441, 0.2708, 0.2974], ["Si", 0.3532, 0.0323, 0.4001], ["N", 0.2744, 0.5547, 0.5583], ["O", 0.8733, 0.5949, 0.6139], ["N", 0.2789, 0.5676, 0.8699], ["O", 0.1222, 0.8333, 0.6034], ["O", 0.4363, 0.8883, 0.7349], ["Si", 0.6724, 0.759, 0.2489], ["Si", 0.0241, 0.2965, 0.7678], ["Si", 0.4302, 0.2666, 0.5844], ["O", 0.783, 0.1415, 0.7035], ["N", 0.1564, 0.3934, 0.471], ["Si", 0.8024, 0.8878, 0.6314], ["N", 0.9793, 0.4376, 0.2067], ["N", 0.1179, 0.4638, 0.2363], ["Si", 0.0218, 0.2928, 0.4407], ["O", 0.9375, 0.7175, 0.5339], ["Si", 0.2553, 0.4145, 0.5947], ["O", 0.6689, 0.5388, 0.5118], ["N", 0.007, 0.2194, 0.3883], ["Si", 0.8823, 0.2193, 0.3501], ["O", 0.7337, 0.9533, 0.5989], ["O", 0.0902, 0.4168, 0.7286], ["O", 0.549, 0.1292, 0.6868], ["Si", 0.3184, 0.4841, 0.9163], ["Si", 0.9578, 0.745, 0.5883], ["Si", 0.6145, 0.3742, 0.5281], ["Si", 0.8318, 0.8892, 0.3072], ["O", 0.7467, 0.883, 0.2095], ["O", 0.1425, 0.6312, 0.4205], ["Si", 0.0534, 0.8736, 0.3534], ["Si", 0.1261, 0.4098, 0.5259], ["O", 0.6667, 0.8452, 0.2947], ["Si", 0.8253, 0.3018, 0.8361], ["O", 0.9624, 0.3757, 0.534], ["O", 0.0079, 0.9749, 0.1904], ["O", 0.6612, 0.5011, 0.6714], ["O", 0.161, 0.7544, 0.7336], ["O", 0.935, 0.0223, 0.2743], ["Si", 0.2788, 0.7752, 0.4425], ["O", 0.225, 0.979, 0.5288], ["Si", 0.8934, 0.0299, 0.3925], ["Si", 0.0562, 0.5898, 0.2418], ["O", 0.7731, 0.7363, 0.8051], ["N", 0.0764, 0.8368, 0.299], ["Si", 0.3773, 0.6247, 0.8215], ["Si", 0.1188, 0.4106, 0.861], ["Si", 0.8569, 0.0498, 0.7171], ["N", 0.9252, 0.923, 0.3566], ["O", 0.8223, 0.7641, 0.4607], ["O", 0.9693, 0.4113, 0.8629], ["Si", 0.4553, 0.0438, 0.7298], ["Si", 0.967, 0.3006, 0.2403], ["O", 0.5386, 0.7611, 0.8168], ["O", 0.8973, 0.0019, 0.67], ["O", 0.9196, 0.034, 0.8924], ["Si", 0.6953, 0.9549, 0.5456], ["O", 0.3629, 0.3568, 0.6064], ["O", 0.1356, 0.2973, 0.5616], ["Si", 0.8162, 0.3694, 0.3086], ["O", 0.1955, 0.422, 0.6448], ["N", 0.6107, 0.3682, 0.5891], ["Si", 0.1576, 0.8968, 0.7428], ["Si", 0.1867, 0.9859, 0.4774], ["O", 0.8079, 0.9461, 0.5116], ["O", 0.9861, 0.6877, 0.2211], ["Si", 0.6918, 0.6471, 0.6949], ["Si", 0.6502, 0.7604, 0.7801], ["O", 0.5352, 0.6247, 0.2282], ["O", 0.3554, 0.0994, 0.6009], ["Si", 0.8814, 0.9312, 0.4664], ["N", 0.777, 0.9092, 0.753], ["O", 0.2849, 0.6613, 0.7867], ["Si", 0.7177, 0.2416, 0.6927], ["O", 0.1222, 0.34, 0.8126], ["O", 0.8743, 0.2679, 0.7879], ["Si", 0.9077, 0.0125, 0.2196], ["N", 0.1548, 0.3381, 0.9064], ["O", 0.2335, 0.2375, 0.2207], ["O", 0.8921, 0.576, 0.4583], ["Si", 0.8097, 0.2607, 0.5097], ["O", 0.5133, 0.3621, 0.7685], ["O", 0.2465, 0.0061, 0.2309], ["Si", 0.3695, 0.7338, 0.5422], ["O", 0.7122, 0.3522, 0.8236], ["Si", 0.7308, 0.4532, 0.6298], ["O", 0.8648, 0.2192, 0.4616], ["O", 0.8977, 0.847, 0.6014], ["N", 0.5775, 0.6274, 0.7388], ["Si", 0.4792, 0.1591, 0.3136], ["N", 0.8931, 0.2667, 0.2926], ["O", 0.6811, 0.7472, 0.6564], ["O", 0.7782, 0.0481, 0.3596], ["O", 0.3238, 0.4035, 0.7201], ["O", 0.1382, 0.8213, 0.4581], ["O", 0.8316, 0.3338, 0.3632], ["O", 0.4387, 0.2819, 0.5287], ["O", 0.3082, 0.6368, 0.6983], ["N", 0.9168, 0.5366, 0.2881], ["O", 0.4716, 0.1592, 0.3683], ["O", 0.8492, 0.7237, 0.7182], ["O", 0.7287, 0.3438, 0.7347], ["O", 0.4762, 0.2459, 0.2029], ["O", 0.2145, 0.7388, 0.2534], ["Si", 0.236, 0.891, 0.2708], ["N", 0.3861, 0.9035, 0.4104], ["N", 0.7994, 0.7352, 0.2768], ["Si", 0.0235, 0.6757, 0.4274], ["O", 0.39, 0.9907, 0.2966], ["O", 0.9822, 0.7253, 0.3818], ["Si", 0.452, 0.4655, 0.757], ["Si", 0.883, 0.8275, 0.7633], ["Si", 0.3377, 0.1797, 0.2358], ["H", 0.5094, 0.6374, 0.1977], ["H", 0.0905, 0.9794, 0.2044], ["H", 0.5643, 0.2845, 0.2189], ["H", 0.2718, 0.338, 0.2217], ["H", 0.9169, 0.9722, 0.8686], ["H", 0.6537, 0.0922, 0.8586], ["H", 0.8508, 0.0604, 0.8837], ["H", 0.1025, 0.2392, 0.9188]]}, "structure_after_r2scan": {"lattice_angstrom": [[10.97, 0.0, 0.0], [-5.485, 9.5, 0.0], [0.0, 0.0, 29.345]], "sites_fractional": [["W", 0.2141, 0.6606, 0.0552], ["S", 0.8809, 0.3263, 0.0006], ["S", 0.8809, 0.3259, 0.1077], ["W", 0.3807, 0.9931, 0.0549], ["S", 0.0473, 0.6594, 0.0013], ["S", 0.0465, 0.6588, 0.1084], ["W", 0.2135, 0.1593, 0.0548], ["S", 0.8801, 0.8252, 0.0009], ["S", 0.8778, 0.8228, 0.1075], ["W", 0.3807, 0.4929, 0.0548], ["S", 0.0463, 0.1578, 0.0015], ["S", 0.0469, 0.1597, 0.1077], ["W", 0.547, 0.8262, 0.0549], ["S", 0.2156, 0.4955, 0.002], ["S", 0.2136, 0.4925, 0.1084], ["W", 0.5466, 0.3257, 0.0546], ["S", 0.2135, 0.9924, 0.0015], ["S", 0.2135, 0.9926, 0.1082], ["W", 0.713, 0.658, 0.0543], ["S", 0.3797, 0.326, 0.0012], ["S", 0.3804, 0.3263, 0.1081], ["W", 0.8799, 0.9913, 0.0546], ["S", 0.5465, 0.6594, 0.0014], ["S", 0.5472, 0.6591, 0.1083], ["W", 0.7142, 0.1594, 0.0542], ["S", 0.3805, 0.8266, 0.0014], ["S", 0.3808, 0.8268, 0.1086], ["W", 0.8809, 0.4922, 0.0547], ["S", 0.5467, 0.1589, 0.001], ["S", 0.5483, 0.1596, 0.1077], ["W", 0.0463, 0.8254, 0.0548], ["S", 0.7139, 0.4916, 0.001], ["S", 0.7134, 0.4918, 0.1081], ["W", 0.0469, 0.326, 0.0544], ["S", 0.7135, 0.9918, 0.0011], ["S", 0.7141, 0.9932, 0.1079], ["O", 0.5367, 0.8226, 0.5372], ["Si", 0.8174, 0.6461, 0.4932], ["O", 0.3023, 0.7318, 0.4919], ["N", 0.0485, 0.9256, 0.774], ["O", 0.7773, 0.3516, 0.6502], ["O", 0.5276, 0.1402, 0.7778], ["O", 0.1935, 0.9826, 0.3729], ["O", 0.342, 0.8522, 0.573], ["Si", 0.2974, 0.7394, 0.7391], ["N", 0.6947, 0.3188, 0.5006], ["Si", 0.6212, 0.3135, 0.7769], ["O", 0.9141, 0.1563, 0.207], ["O", 0.3978, 0.5003, 0.8056], ["O", 0.9997, 0.1621, 0.7433], ["O", 0.7213, 0.1191, 0.5374], ["Si", 0.2623, 0.9431, 0.5775], ["Si", 0.9139, 0.6897, 0.2727], ["Si", 0.2255, 0.4714, 0.6981], ["O", 0.2999, 0.0342, 0.7266], ["O", 0.048, 0.0092, 0.4735], ["O", 0.3133, 0.0898, 0.4465], ["O", 0.7451, 0.175, 0.8705], ["O", 0.3817, 0.2149, 0.2869], ["O", 0.6342, 0.26, 0.2965], ["Si", 0.3452, 0.0261, 0.3996], ["N", 0.2722, 0.5581, 0.5585], ["O", 0.8638, 0.599, 0.6132], ["N", 0.2796, 0.5711, 0.8711], ["O", 0.1157, 0.8339, 0.603], ["O", 0.4361, 0.8952, 0.7366], ["Si", 0.6589, 0.7533, 0.2513], ["Si", 0.0199, 0.301, 0.7682], ["Si", 0.4217, 0.267, 0.5853], ["O", 0.7812, 0.1491, 0.7038], ["N", 0.157, 0.3946, 0.4717], ["Si", 0.7979, 0.8934, 0.6315], ["N", 0.9577, 0.4248, 0.2098], ["N", 0.0935, 0.453, 0.234], ["Si", 0.0222, 0.2966, 0.4411], ["O", 0.9315, 0.7231, 0.5337], ["Si", 0.2483, 0.4181, 0.5956], ["O", 0.6636, 0.5399, 0.5126], ["N", 0.0012, 0.2189, 0.389], ["Si", 0.8748, 0.2169, 0.3516], ["O", 0.7261, 0.9556, 0.5985], ["O", 0.0849, 0.4221, 0.7291], ["O", 0.5467, 0.1366, 0.6879], ["Si", 0.3147, 0.4814, 0.9159], ["Si", 0.9512, 0.7496, 0.5883], ["Si", 0.6068, 0.377, 0.5297], ["Si", 0.8233, 0.8868, 0.3081], ["O", 0.7343, 0.8718, 0.2104], ["O", 0.133, 0.6282, 0.4211], ["Si", 0.0437, 0.8686, 0.3538], ["Si", 0.1247, 0.4161, 0.5262], ["O", 0.6589, 0.8455, 0.2962], ["Si", 0.8245, 0.3116, 0.8368], ["O", 0.9619, 0.3893, 0.5327], ["O", 0.9977, 0.9683, 0.1896], ["O", 0.6542, 0.5048, 0.6718], ["O", 0.1606, 0.7618, 0.735], ["O", 0.9272, 0.0158, 0.2737], ["Si", 0.2703, 0.7721, 0.4428], ["O", 0.223, 0.978, 0.5283], ["Si", 0.8879, 0.0292, 0.3932], ["Si", 0.0402, 0.5853, 0.242], ["O", 0.77, 0.741, 0.8047], ["N", 0.0637, 0.828, 0.2993], ["Si", 0.3765, 0.6299, 0.8224], ["Si", 0.1174, 0.4163, 0.8611], ["Si", 0.8532, 0.0554, 0.7174], ["N", 0.9179, 0.9215, 0.3572], ["O", 0.8143, 0.765, 0.4608], ["O", 0.9704, 0.4219, 0.8627], ["Si", 0.4557, 0.0511, 0.7315], ["Si", 0.9503, 0.2848, 0.2406], ["O", 0.5371, 0.7663, 0.8175], ["O", 0.8924, 0.0079, 0.6698], ["O", 0.9091, 0.0456, 0.8982], ["Si", 0.6912, 0.9611, 0.5454], ["O", 0.3542, 0.3574, 0.6064], ["O", 0.1253, 0.3016, 0.5631], ["Si", 0.8041, 0.3611, 0.3086], ["O", 0.1919, 0.4289, 0.6458], ["N", 0.6028, 0.3694, 0.5898], ["Si", 0.1562, 0.9038, 0.7442], ["Si", 0.1815, 0.9855, 0.4773], ["O", 0.803, 0.9509, 0.5113], ["O", 0.9689, 0.6798, 0.2212], ["Si", 0.6877, 0.6526, 0.6952], ["Si", 0.6477, 0.7663, 0.7803], ["O", 0.5163, 0.6195, 0.2331], ["O", 0.347, 0.1, 0.6014], ["Si", 0.8767, 0.9328, 0.4669], ["N", 0.7737, 0.9144, 0.7529], ["O", 0.2832, 0.6669, 0.788], ["Si", 0.7159, 0.2489, 0.6932], ["O", 0.1205, 0.3468, 0.8125], ["O", 0.8701, 0.2708, 0.7892], ["Si", 0.8957, 0.0017, 0.2191], ["N", 0.1498, 0.3392, 0.9059], ["O", 0.2231, 0.2317, 0.2209], ["O", 0.8833, 0.5746, 0.4595], ["Si", 0.8111, 0.2691, 0.5099], ["O", 0.5119, 0.3685, 0.7683], ["O", 0.2314, 0.9973, 0.2311], ["Si", 0.3645, 0.7371, 0.5427], ["O", 0.7136, 0.3647, 0.8237], ["Si", 0.7239, 0.4573, 0.6306], ["O", 0.864, 0.2306, 0.4612], ["O", 0.8945, 0.8546, 0.601], ["N", 0.5736, 0.6334, 0.7389], ["Si", 0.4686, 0.15, 0.3126], ["N", 0.8848, 0.2607, 0.2936], ["O", 0.6775, 0.7518, 0.6561], ["O", 0.7706, 0.0466, 0.3611], ["O", 0.3193, 0.4088, 0.7209], ["O", 0.1288, 0.82, 0.4578], ["O", 0.8222, 0.3305, 0.3632], ["O", 0.4323, 0.2809, 0.5293], ["O", 0.3058, 0.6432, 0.6996], ["N", 0.9046, 0.5286, 0.2877], ["O", 0.4624, 0.1521, 0.3672], ["O", 0.846, 0.7296, 0.7177], ["O", 0.7295, 0.3528, 0.735], ["O", 0.4598, 0.2304, 0.2007], ["O", 0.1996, 0.7301, 0.2522], ["Si", 0.2225, 0.8828, 0.2706], ["N", 0.3785, 0.8982, 0.4105], ["N", 0.7856, 0.7285, 0.2788], ["Si", 0.0144, 0.6733, 0.428], ["O", 0.3774, 0.9811, 0.2958], ["O", 0.9711, 0.7204, 0.3823], ["Si", 0.4492, 0.4714, 0.7572], ["Si", 0.8802, 0.8329, 0.7631], ["Si", 0.3256, 0.1706, 0.235], ["H", 0.4868, 0.6296, 0.2031], ["H", 0.0793, 0.9695, 0.2033], ["H", 0.5515, 0.2732, 0.2144], ["H", 0.2683, 0.3328, 0.2191], ["H", 0.901, 0.9754, 0.8768], ["H", 0.648, 0.1101, 0.8636], ["H", 0.84, 0.0709, 0.8887], ["H", 0.0937, 0.2381, 0.9164]]}, "definitions": "The barrier for holes is the channel's valence edge less the insulator's, and that for electrons is the insulator's conduction edge less the channel's. By our own rule, the glass's valence edge passes over one filled level for every 20 anions, which in oxides usually puts it 0.2 to 0.7 eV under the highest, and with nitrogen can put it further. Its conduction edge passes over up to as many empty levels that are spread over fewer than ten atoms.", "run_times": ["r²SCAN and HSE06 on the channel in our DFT code, 2 runs (3 to 12 atoms): 22 to 28 s each on 16 vCPUs (AMD EPYC, Intel Xeon).", "melt, quench and vibrations of the glass with PET-MAD, 6 runs (121 atoms): 1,526 to 1,768 s each on 4 vCPUs (Intel Xeon).", "r²SCAN relaxation of the glass in our DFT code, 6 runs (121 atoms): 119 to 493 s each on 16 vCPUs (AMD EPYC, Intel Xeon).", "levels of the glass in our DFT code, once with HSE06 and twice with dielectric-dependent PBE0, 6 runs (121 atoms): 172 to 542 s each on 16 vCPUs (AMD EPYC, Intel Xeon).", "melt and quench of the film with PET-MAD, 16 runs (144 atoms): 1,155 to 2,619 s each on 4 vCPUs (AMD EPYC, Intel Xeon).", "relaxation of the sheet on the film with PET-MAD and D3, 16 runs (180 atoms): 574 to 1,350 s each on 4 vCPUs (AMD EPYC).", "r²SCAN+rVV10 relaxation of the stack in our DFT code, 16 runs (180 atoms): 76 to 167 s each on 16 vCPUs (AMD EPYC)."]}